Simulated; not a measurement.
{"formula": "V2O3", "space_group": "Pbca", "property": "Bader charges", "method": {"name": "r²SCAN+U (U = 1 eV on V), with Bader's analysis of the density", "program": "our DFT code", "known_error": "In our tests on over 100 crystals, our DFT code's and VASP's mean charges of an element differed by 0.01 e in the median, and by about 0.3 e at most, in perchlorates, where our DFT code's match a calculation with all the electrons."}, "notes": ["A Bader charge is not an oxidation state: in a salt it's usually smaller, and in an alloy it also counts how the atoms share the space.", "Our own script averages the atoms' charges, and gives any maximum of the density on a bond between two like atoms of a non-metal or metalloid to those atoms.", "The remaining notes are on the crystal's structure and ground state.", "In our tests on oxides, the gap in r²SCAN with a U missed measured ones by 0.5 eV on average, and was about as often too wide as too narrow.", "r²SCAN+U can choose the wrong magnetic order, or give one to a crystal that really has none."], "caution": "The crystal's structure or ground state is in some doubt; see the notes after the results.", "values": {"mean_charges_e": {"V": 1.94, "O": -1.29}, "mean_basin_volumes_Å3": {"V": 8.0, "O": 11.3}}, "structure": {"cell": {"a": 5.038, "b": 5.368, "c": 14.787}, "sites": [["V", "8c", -0.0026, 0.1758, 0.073], ["V", "8c", -0.0015, 0.2436, 0.3218], ["O", "8c", 0.1407, 0.1137, 0.2018], ["O", "8c", 0.1555, 0.6725, 0.5489], ["O", "8c", 0.2009, 0.5307, 0.8748]], "relaxed_in": "r²SCAN+U (U = 1 eV on V)", "starting_structure": "a calculated one from the Materials Project"}, "ground_state": {"method": "r²SCAN+U", "program": "our DFT code", "energy_above_hull_meV_per_atom": 25, "magnetic_order": "antiferromagnetic"}, "notes_on_the_results": {"notes": ["The remaining notes are on the crystal's structure and ground state.", "The crystal lies 25 meV per atom above another structure of this formula, a measured one (COD 1532125) in space group C2/c."]}, "run_times": {"this_property": ["Our DFT code, r²SCAN+U single point with Bader charges (40 atoms, 100 k-points, spin-polarised): 2.2 min on 16 vCPUs (AMD EPYC)."]}}